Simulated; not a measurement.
{"material": "amorphous Hf₀.₇Al₀.₃O₁.₈₅ on monolayer MoS₂", "family": "amorphous insulators on monolayer channels", "design": {"channel": "MoS2", "host": "Hf", "guest": "Al", "share": 0.3, "nitrogen": 0}, "what": "one periodic stack of amorphous Hf₀.₇Al₀.₃O₁.₈₅ and monolayer MoS₂, with two interfaces", "formula": "Al12Hf28Mo12H8O78S24", "method": "A stack is periodic, with one perfect trigonal prismatic sheet of 12 formula units between the two faces of a film of the insulator. The film was melted and quenched alone by the learned potential PET-MAD, with every mass set to 25 u, and four hydrogens on each face, which extra anions balance (two H₂O in an oxide). Restraints kept it within 21 Å, the anions apart, and each hydrogen on an anion near its face. That potential, with D3's dispersion, laid the sheet on the film and set the stack's height. Then r²SCAN+rVV10 relaxed its atoms for up to about eight steps at Γ, and r²SCAN at one other k-point lined up the sheet and the film's middle by the potentials at their atoms. The insulator's edges are medians over 6 cells of the glass alone, which PET-MAD quenched and r²SCAN relaxed. They are from PBE0 with 1/ε∞ of exact exchange, in one snapshot of PET-MAD's zero-point and 300 K vibrations. The sheet is cut from the 2H crystal, as r²SCAN+rVV10 relaxes that. Its edges are the free sheet's in HSE06, each moved as spin–orbit coupling moves r²SCAN's. The code is our DFT code, but for the crystal, the spin–orbit shifts and the glass's ε∞, which are VASP's.", "check_against_measurements": {"summary": "This method failed its check, against 20 barriers for holes by photoemission on MoS₂ and WS₂ of one or more layers. A change of insulator was 1.31 eV off (root mean square), where 0.5 was allowed and predicting no change gives 1.28. The values were 1.0 eV off, and the worst, one each of TiO₂ and ZnO, 2.5 eV. Three changes of channel on silica were 0.95 eV off, against 0.57. Six conduction edges by internal photoemission were from 0.4 eV too low to 1.4 eV too high. These figures are from before hydrogen was tethered to the anions in the melt. The channel's gap, which the barrier for electrons subtracts, is unchecked, as are the density, the permittivity and the bonds.", "properties": {}}, "caveats": ["The barriers rest on the dipoles of the film's faces, which the potential and the assumed amount of hydrogen set, and the standard errors leave that out. The potential feels no long-range field, and nothing keeps a film unpolarised. So a stack's barriers are for the film's middle, between faces whose own can differ by 2 eV. An insulator that is grown on a sheet may meet it quite differently, and its screening of the sheet's gap isn't included.", "A stack has a gap if r²SCAN gives it over 0.3 eV at its one k-point. The others are averaged in, and the mean is unsound if they are the majority.", "By our own rule, a cell is partly crystallised if its cations' strongest Bragg peak is over half a perfect crystal's. Glassy ones have 0.15 to 0.4 of it, and some lie between.", "The hybrid's gaps of these glasses can miss those of real films by about 2 eV either way. Silica's is 9.9 eV against a measured 8.9 (Afanas'ev and Stesmans, 2000).", "The quick quench leaves defects in some films, such as molecules of water, or silicon with under four anions."], "against_photoemission": "This very pair wasn't compared. In the check's Hf₀.₆₄Al₀.₃₆O₁.₈₂ on multilayer MoS₂, the barrier for holes is 0.34 eV below one group's measured value. This design may miss by another amount.", "this_stack": {"electron_barrier_ev": 2.238, "hole_barrier_ev": 2.049, "r2scan_gap_at_one_k_point_ev": 2.125}, "mean_of_all_stacks": {"electron_barrier_ev": 2.3, "hole_barrier_ev": 1.988, "percent_with_a_gap": 100.0}, "partly_crystallised": false, "strongest_bragg_peak_of_the_cations": 0.213, "closest_pair_across_without_hydrogen": {"atoms": "S–O", "angstrom": 3.05}, "hydrogens_on_no_anion": 0, "oxygens_with_two_or_more_hydrogens": 0, "quench_ps": 13.8, "structure_from_learned_potential": {"lattice_angstrom": [[11.0, 0.0, 0.0], [-5.5, 9.526, 0.0], [0.0, 0.0, 25.804]], "sites_fractional": [["Mo", 0.1789, 0.6598, 0.0566], ["S", 0.8452, 0.3259, 0.9971], ["S", 0.8455, 0.327, 0.1177], ["Mo", 0.3448, 0.9927, 0.0571], ["S", 0.0114, 0.6595, 0.9967], ["S", 0.0132, 0.6601, 0.117], ["Mo", 0.1781, 0.1592, 0.0574], ["S", 0.8447, 0.8269, 0.9975], ["S", 0.8464, 0.827, 0.1179], ["Mo", 0.345, 0.4925, 0.0574], ["S", 0.0109, 0.1592, 0.9974], ["S", 0.0123, 0.1606, 0.1179], ["Mo", 0.5125, 0.8267, 0.058], ["S", 0.1785, 0.4923, 0.9969], ["S", 0.178, 0.4934, 0.1173], ["Mo", 0.5104, 0.3252, 0.057], ["S", 0.1785, 0.9929, 0.9969], ["S", 0.1784, 0.9926, 0.1174], ["Mo", 0.679, 0.6599, 0.058], ["S", 0.3445, 0.3262, 0.9969], ["S", 0.3448, 0.3258, 0.1176], ["Mo", 0.8457, 0.9933, 0.0581], ["S", 0.5137, 0.6604, 0.9982], ["S", 0.5116, 0.6594, 0.1181], ["Mo", 0.6786, 0.1594, 0.0576], ["S", 0.3469, 0.8268, 0.997], ["S", 0.3443, 0.8267, 0.1174], ["Mo", 0.8454, 0.4927, 0.0572], ["S", 0.5118, 0.1595, 0.9973], ["S", 0.5108, 0.1596, 0.1173], ["Mo", 0.0122, 0.8262, 0.0572], ["S", 0.6783, 0.4934, 0.9973], ["S", 0.6767, 0.4908, 0.1167], ["Mo", 0.0115, 0.326, 0.0574], ["S", 0.6799, 0.9921, 0.9981], ["S", 0.679, 0.9937, 0.1184], ["O", 0.1507, 0.7394, 0.3942], ["Al", 0.5474, 0.6585, 0.8517], ["O", 0.1293, 0.44, 0.825], ["O", 0.8885, 0.5549, 0.3358], ["Al", 0.5242, 0.9945, 0.4657], ["Hf", 0.9699, 0.5117, 0.3947], ["Hf", 0.1204, 0.2469, 0.5712], ["Al", 0.0451, 0.7116, 0.8387], ["O", 0.7967, 0.4624, 0.4426], ["O", 0.0972, 0.7866, 0.2637], ["O", 0.3807, 0.3327, 0.3234], ["O", 0.2747, 0.1532, 0.4249], ["O", 0.9853, 0.0933, 0.5148], ["Hf", 0.6246, 0.4529, 0.6774], ["O", 0.1353, 0.4206, 0.5375], ["Hf", 0.9397, 0.3731, 0.6499], ["O", 0.6387, 0.3796, 0.7582], ["O", 0.8367, 0.1965, 0.7005], ["Hf", 0.2288, 0.894, 0.5453], ["Hf", 0.6068, 0.6896, 0.5829], ["O", 0.1413, 0.6867, 0.5617], ["O", 0.9102, 0.9685, 0.6902], ["O", 0.6278, 0.9032, 0.7434], ["O", 0.8895, 0.2859, 0.3844], ["Hf", 0.6932, 0.0838, 0.3775], ["Hf", 0.7683, 0.0738, 0.5375], ["O", 0.9338, 0.7289, 0.6791], ["O", 0.356, 0.7297, 0.6994], ["O", 0.1486, 0.1469, 0.6403], ["O", 0.4518, 0.6063, 0.7941], ["O", 0.054, 0.5172, 0.4682], ["O", 0.2492, 0.234, 0.5169], ["O", 0.6824, 0.8437, 0.8508], ["Hf", 0.6183, 0.9936, 0.8259], ["Hf", 0.2681, 0.6742, 0.6206], ["O", 0.6036, 0.0548, 0.8928], ["O", 0.1743, 0.7468, 0.7853], ["Hf", 0.4364, 0.3126, 0.5552], ["O", 0.1392, 0.4946, 0.3688], ["Hf", 0.8674, 0.6775, 0.2887], ["Hf", 0.0369, 0.6627, 0.7252], ["Al", 0.1929, 0.4761, 0.4721], ["O", 0.9328, 0.2223, 0.598], ["O", 0.711, 0.5875, 0.62], ["O", 0.9944, 0.4555, 0.7325], ["O", 0.5405, 0.4862, 0.4149], ["Al", 0.722, 0.55, 0.7859], ["O", 0.3504, 0.8861, 0.6112], ["O", 0.0114, 0.9891, 0.4244], ["Hf", 0.2488, 0.3383, 0.6767], ["O", 0.6697, 0.5892, 0.8483], ["O", 0.8491, 0.6801, 0.5318], ["O", 0.6261, 0.1223, 0.3138], ["O", 0.96, 0.7949, 0.8668], ["O", 0.1992, 0.8994, 0.7097], ["O", 0.0943, 0.8911, 0.4905], ["O", 0.7616, 0.3774, 0.6759], ["O", 0.24, 0.0184, 0.3441], ["O", 0.7919, 0.1852, 0.7981], ["O", 0.4211, 0.8285, 0.8117], ["O", 0.6728, 0.6193, 0.3012], ["O", 0.5409, 0.5307, 0.5311], ["O", 0.571, 0.0635, 0.5336], ["Al", 0.1365, 0.1585, 0.4618], ["O", 0.7506, 0.8687, 0.55], ["O", 0.2034, 0.0819, 0.24], ["O", 0.6738, 0.0338, 0.6129], ["O", 0.4842, 0.9049, 0.4006], ["O", 0.8508, 0.6138, 0.2167], ["O", 0.5188, 0.2872, 0.6272], ["O", 0.4474, 0.4756, 0.6932], ["O", 0.5265, 0.0689, 0.6899], ["O", 0.5176, 0.0775, 0.7843], ["Hf", 0.33, 0.704, 0.3889], ["O", 0.4193, 0.6704, 0.5845], ["O", 0.1306, 0.2623, 0.7399], ["Hf", 0.2022, 0.933, 0.4213], ["Hf", 0.0662, 0.9452, 0.6676], ["Hf", 0.5123, 0.0836, 0.6088], ["O", 0.3237, 0.3722, 0.6003], ["Hf", 0.9254, 0.6523, 0.6002], ["Al", 0.0619, 0.3105, 0.3773], ["Hf", 0.0034, 0.3117, 0.7745], ["O", 0.6945, 0.9983, 0.4667], ["O", 0.3581, 0.0965, 0.5658], ["Hf", 0.6773, 0.2213, 0.738], ["Al", 0.7035, 0.2946, 0.4738], ["O", 0.4219, 0.6438, 0.3399], ["Hf", 0.5075, 0.5264, 0.3447], ["O", 0.7958, 0.993, 0.3561], ["O", 0.8328, 0.2727, 0.5068], ["O", 0.8972, 0.4561, 0.5827], ["O", 0.9046, 0.6149, 0.7911], ["O", 0.6301, 0.7752, 0.6561], ["Hf", 0.3747, 0.8976, 0.7421], ["Hf", 0.6742, 0.5444, 0.471], ["O", 0.7681, 0.7411, 0.4443], ["Al", 0.2656, 0.1902, 0.3585], ["Hf", 0.5287, 0.6827, 0.725], ["Al", 0.9507, 0.9973, 0.3602], ["Al", 0.1441, 0.9546, 0.2862], ["Al", 0.9785, 0.4337, 0.5273], ["O", 0.6818, 0.6295, 0.7357], ["O", 0.1371, 0.3129, 0.4391], ["Hf", 0.2724, 0.6357, 0.8449], ["O", 0.6022, 0.3429, 0.5113], ["O", 0.0619, 0.6055, 0.6531], ["O", 0.9713, 0.888, 0.3146], ["O", 0.3364, 0.9277, 0.4754], ["O", 0.0932, 0.179, 0.3492], ["Hf", 0.8946, 0.8673, 0.4947], ["Hf", 0.7453, 0.9842, 0.6778], ["O", 0.3445, 0.6209, 0.4524], ["O", 0.4117, 0.6338, 0.8918], ["O", 0.1569, 0.4388, 0.6484], ["O", 0.6017, 0.1606, 0.4318], ["O", 0.1376, 0.6701, 0.8822], ["O", 0.0629, 0.8725, 0.5958], ["H", 0.7603, 0.5516, 0.202], ["H", 0.12, 0.7635, 0.2306], ["H", 0.5646, 0.1596, 0.3093], ["H", 0.2663, 0.1791, 0.2477], ["H", 0.5774, 0.097, 0.9199], ["H", 0.9954, 0.8373, 0.9002], ["H", 0.7783, 0.8627, 0.8522], ["H", 0.7578, 0.6469, 0.8676]]}, "structure_after_r2scan": {"lattice_angstrom": [[11.0, 0.0, 0.0], [-5.5, 9.526, 0.0], [0.0, 0.0, 25.804]], "sites_fractional": [["Mo", 0.1533, 0.5831, 0.0577], ["S", 0.82, 0.25, 0.998], ["S", 0.8205, 0.2494, 0.1191], ["Mo", 0.3186, 0.9151, 0.0585], ["S", 0.9853, 0.5819, 0.9976], ["S", 0.9881, 0.5835, 0.1186], ["Mo", 0.1529, 0.0825, 0.0586], ["S", 0.8185, 0.749, 0.9977], ["S", 0.8206, 0.7514, 0.1186], ["Mo", 0.3199, 0.4162, 0.0585], ["S", 0.9869, 0.0831, 0.9977], ["S", 0.9864, 0.0831, 0.1189], ["Mo", 0.4866, 0.7496, 0.0585], ["S", 0.154, 0.4164, 0.9974], ["S", 0.153, 0.4168, 0.1186], ["Mo", 0.4858, 0.2499, 0.059], ["S", 0.1526, 0.9159, 0.9977], ["S", 0.1519, 0.9149, 0.119], ["Mo", 0.6533, 0.5831, 0.059], ["S", 0.3198, 0.2495, 0.9981], ["S", 0.3187, 0.2492, 0.1193], ["Mo", 0.8197, 0.9168, 0.0581], ["S", 0.4875, 0.5828, 0.9985], ["S", 0.4863, 0.5829, 0.1193], ["Mo", 0.6535, 0.0829, 0.0586], ["S", 0.3207, 0.7502, 0.9977], ["S", 0.319, 0.7489, 0.1188], ["Mo", 0.8202, 0.4162, 0.0587], ["S", 0.4855, 0.0834, 0.9992], ["S", 0.4858, 0.0822, 0.1191], ["Mo", 0.9861, 0.7491, 0.0581], ["S", 0.6529, 0.4162, 0.9984], ["S", 0.6531, 0.4161, 0.1193], ["Mo", 0.9868, 0.2498, 0.0582], ["S", 0.6526, 0.916, 0.9978], ["S", 0.6535, 0.9163, 0.119], ["O", 0.1554, 0.7607, 0.3943], ["Al", 0.5581, 0.6827, 0.8518], ["O", 0.1414, 0.469, 0.8237], ["O", 0.8961, 0.5781, 0.3354], ["Al", 0.5299, 0.0155, 0.4652], ["Hf", 0.9768, 0.5348, 0.3943], ["Hf", 0.1274, 0.2678, 0.5707], ["Al", 0.0542, 0.7337, 0.8388], ["O", 0.8033, 0.4855, 0.4421], ["O", 0.0995, 0.8084, 0.2609], ["O", 0.3848, 0.3535, 0.3229], ["O", 0.2794, 0.1737, 0.424], ["O", 0.9931, 0.1148, 0.5144], ["Hf", 0.6342, 0.4779, 0.6772], ["O", 0.1415, 0.4409, 0.5367], ["Hf", 0.9483, 0.396, 0.6494], ["O", 0.6487, 0.4047, 0.7578], ["O", 0.8454, 0.2206, 0.7004], ["Hf", 0.2376, 0.9181, 0.5448], ["Hf", 0.6144, 0.7128, 0.5829], ["O", 0.1519, 0.7113, 0.5614], ["O", 0.9186, 0.992, 0.6881], ["O", 0.6379, 0.9292, 0.7429], ["O", 0.8942, 0.3077, 0.3844], ["Hf", 0.6985, 0.1051, 0.3772], ["Hf", 0.7728, 0.0951, 0.5372], ["O", 0.9429, 0.7525, 0.6794], ["O", 0.3646, 0.7537, 0.6997], ["O", 0.1573, 0.1702, 0.64], ["O", 0.4617, 0.6325, 0.7943], ["O", 0.0602, 0.5385, 0.468], ["O", 0.2571, 0.2561, 0.5161], ["O", 0.6941, 0.8665, 0.8487], ["Hf", 0.6315, 0.0184, 0.8251], ["Hf", 0.276, 0.699, 0.6206], ["O", 0.6209, 0.0752, 0.8931], ["O", 0.1834, 0.7715, 0.786], ["Hf", 0.4436, 0.3356, 0.5549], ["O", 0.1455, 0.5156, 0.3687], ["Hf", 0.8719, 0.6945, 0.2866], ["Hf", 0.0471, 0.6874, 0.7253], ["Al", 0.1991, 0.4975, 0.4715], ["O", 0.9399, 0.244, 0.5976], ["O", 0.7205, 0.6132, 0.6202], ["O", 0.0018, 0.4784, 0.732], ["O", 0.5453, 0.5062, 0.4151], ["Al", 0.7315, 0.5744, 0.786], ["O", 0.3583, 0.9105, 0.6117], ["O", 0.0164, 0.0093, 0.4238], ["Hf", 0.2581, 0.3633, 0.6759], ["O", 0.6787, 0.6118, 0.8485], ["O", 0.8584, 0.7046, 0.5318], ["O", 0.6325, 0.1407, 0.3127], ["O", 0.9681, 0.8154, 0.8674], ["O", 0.2085, 0.9236, 0.7098], ["O", 0.1022, 0.9162, 0.4907], ["O", 0.7706, 0.4018, 0.6747], ["O", 0.2428, 0.0382, 0.3428], ["O", 0.8015, 0.2102, 0.7979], ["O", 0.4317, 0.8546, 0.8117], ["O", 0.6791, 0.6381, 0.3014], ["O", 0.5501, 0.554, 0.5313], ["O", 0.5739, 0.0784, 0.5336], ["Al", 0.1424, 0.1796, 0.4615], ["O", 0.7569, 0.8916, 0.5499], ["O", 0.2027, 0.1004, 0.2383], ["O", 0.6818, 0.0609, 0.6132], ["O", 0.4896, 0.9268, 0.4002], ["O", 0.8478, 0.6121, 0.2171], ["O", 0.5259, 0.3126, 0.6276], ["O", 0.4568, 0.503, 0.6918], ["O", 0.5336, 0.094, 0.69], ["O", 0.5288, 0.102, 0.7845], ["Hf", 0.336, 0.7249, 0.3882], ["O", 0.4278, 0.6947, 0.5849], ["O", 0.1388, 0.2889, 0.7387], ["Hf", 0.2069, 0.9544, 0.421], ["Hf", 0.0763, 0.9688, 0.6672], ["Hf", 0.5194, 0.1072, 0.609], ["O", 0.3307, 0.3955, 0.5995], ["Hf", 0.9335, 0.6762, 0.6001], ["Al", 0.066, 0.3311, 0.3769], ["Hf", 0.0129, 0.3371, 0.7746], ["O", 0.7023, 0.0217, 0.4659], ["O", 0.3667, 0.1204, 0.5656], ["Hf", 0.6863, 0.2456, 0.7379], ["Al", 0.7107, 0.3179, 0.4731], ["O", 0.4291, 0.6646, 0.34], ["Hf", 0.5132, 0.5459, 0.3445], ["O", 0.7997, 0.013, 0.3562], ["O", 0.8381, 0.2947, 0.5069], ["O", 0.908, 0.4809, 0.5823], ["O", 0.9139, 0.638, 0.791], ["O", 0.6387, 0.8002, 0.6559], ["Hf", 0.3847, 0.9229, 0.7423], ["Hf", 0.6803, 0.5664, 0.4705], ["O", 0.7751, 0.7627, 0.4438], ["Al", 0.2696, 0.2103, 0.3576], ["Hf", 0.5382, 0.7076, 0.7248], ["Al", 0.954, 0.016, 0.3596], ["Al", 0.1449, 0.9746, 0.2852], ["Al", 0.9853, 0.4546, 0.5268], ["O", 0.6909, 0.6547, 0.7362], ["O", 0.1417, 0.3334, 0.4387], ["Hf", 0.2848, 0.6631, 0.8459], ["O", 0.6097, 0.3647, 0.5114], ["O", 0.0707, 0.6297, 0.653], ["O", 0.9731, 0.906, 0.3138], ["O", 0.3422, 0.9506, 0.4749], ["O", 0.0964, 0.1986, 0.3488], ["Hf", 0.9007, 0.8894, 0.4942], ["Hf", 0.7544, 0.0087, 0.6772], ["O", 0.35, 0.6436, 0.4521], ["O", 0.4245, 0.6612, 0.8926], ["O", 0.1648, 0.462, 0.6479], ["O", 0.608, 0.1826, 0.4318], ["O", 0.1485, 0.6955, 0.8828], ["O", 0.0715, 0.8957, 0.5958], ["H", 0.7627, 0.531, 0.2057], ["H", 0.1263, 0.7876, 0.2282], ["H", 0.5662, 0.17, 0.3043], ["H", 0.2638, 0.1989, 0.2443], ["H", 0.5794, 0.088, 0.9239], ["H", 0.0034, 0.8562, 0.901], ["H", 0.7899, 0.887, 0.8526], ["H", 0.7668, 0.669, 0.8678]]}, "definitions": "The barrier for holes is the channel's valence edge less the insulator's, and that for electrons is the insulator's conduction edge less the channel's. By our own rule, the glass's valence edge passes over one filled level for every 20 anions, which in oxides usually puts it 0.2 to 0.7 eV under the highest, and with nitrogen can put it further. Its conduction edge passes over up to as many empty levels that are spread over fewer than ten atoms.", "run_times": ["r²SCAN and HSE06 on the channel in our DFT code, 2 runs (3 to 12 atoms): 8 to 30 s each on 16 vCPUs (AMD EPYC, Intel Xeon).", "melt, quench and vibrations of the glass with PET-MAD, 6 runs (114 atoms): 2,317 to 2,909 s each on 4 vCPUs (AMD EPYC).", "r²SCAN relaxation of the glass in our DFT code, 6 runs (114 atoms): 196 to 564 s each on 16 vCPUs (AMD EPYC, Intel Xeon).", "levels of the glass in our DFT code, once with HSE06 and twice with dielectric-dependent PBE0, 6 runs (114 atoms): 466 to 752 s each on 16 vCPUs (AMD EPYC).", "melt and quench of the film with PET-MAD, 16 runs (126 atoms): 945 to 2,497 s each on 4 vCPUs (AMD EPYC, Intel Xeon).", "relaxation of the sheet on the film with PET-MAD and D3, 16 runs (162 atoms): 515 to 1,182 s each on 4 vCPUs (AMD EPYC).", "r²SCAN+rVV10 relaxation of the stack in our DFT code, 16 runs (162 atoms): 81 to 171 s each on 16 vCPUs (AMD EPYC, Intel Xeon)."]}